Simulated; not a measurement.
{"formula": "Cs3Hg2CdCl9", "space_group": "P-3m1", "property": "effective masses", "method": {"name": "r²SCAN+rVV10 without spin–orbit coupling or phonons, as the bare bands' conductivity masses, averaged over each edge's carriers at 300 K", "program": "The DFT code and BoltzTraP2 26.3.1"}, "notes": ["A carrier's mass is the harmonic mean over directions.", "The distance to the next band is the least at one k-point, among the states within 0.1 eV of the edge.", "Spin–orbit coupling on its heavy atoms can change the masses markedly.", "Spin–orbit coupling splits a degenerate valence top, and can make the holes' density-of-states mass lighter."], "caution": "Some of these results are doubtful; see the notes after them.", "values": {"electron_mass_mₑ": 0.2, "electron_masses_by_direction_mₑ": {"in the ab plane": 0.2, "along c": 0.21}, "electron_density_of_states_mass_mₑ": 0.2, "effective_density_of_conduction_states_at_300_K_per_cm3": 2.2e+18, "conduction_bottom_at": "Γ", "distance_to_the_next_conduction_band_eV": 3.23, "hole_mass_mₑ": 0.64, "hole_masses_by_direction_mₑ": {"in the ab plane": 0.63, "along c": 0.65}, "hole_density_of_states_mass_mₑ": 4.0, "effective_density_of_valence_states_at_300_K_per_cm3": 2e+20, "valence_top_at": "A", "distance_to_the_next_valence_band_eV": 0.0}, "structure": {"cell": {"a": 7.439, "c": 9.113}, "sites": [["Cs", "1a", 0, 0, 0], ["Cs", "2d", "1/3", "2/3", 0.3328], ["Hg", "2d", "1/3", "2/3", 0.8315], ["Cd", "1b", 0, 0, 0.5], ["Cl", "3e", 0.5, 0, 0], ["Cl", "6i", 0.1652, 0.8348, 0.6645]], "relaxed_in": "r²SCAN+rVV10", "starting_structure": "a calculated one from the Alexandria database"}, "ground_state": {"method": "r²SCAN+rVV10", "program": "dft", "energy_above_hull_meV_per_atom": 7, "magnetic_order": "none"}, "notes_on_the_results": {"notes": ["Two bands meet at the valence top, to within 5 meV.", "The gap of these bands, 0.59 eV, is well under HSE06's with spin–orbit coupling, 1.22, so a light band's mass is probably too light.", "The remaining notes are on the crystal's structure and ground state.", "At its size, the gap in r²SCAN+rVV10 is typically 20 to 40% too narrow, by our tests, and can be under half the real one."], "on_the_method": {"known_error": "These bands' gap is far from HSE06's, which our tests don't cover, and a light band's mass can then be off by a factor of two or more."}}, "run_times": {"this_property": ["r²SCAN+rVV10 single point with band energies, 6 runs (15 atoms, 72 k-points): from 11 s (bands at 24 k-points) to 50 s (bands at 320 k-points) on 16 vCPUs (Intel Xeon), summing to 2.8 min.", "r²SCAN+rVV10 single point with band energies (15 atoms, 72 k-points, bands at 1 k-point): 15 s on 4 vCPUs (Intel Xeon).", "BoltzTraP2, band interpolation and Boltzmann transport (15 atoms, 3 bands, 635 irreducible k-points): 12 s on 4 vCPUs (AMD EPYC).", "Together these used 47 vCPU-minutes."]}}